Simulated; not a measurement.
{"formula": "Na2P2S6", "space_group": "P2_1/m", "property": "orbital make-up of the electronic states", "method": {"name": "r²SCAN, with Löwdin's projections of the states", "program": "our DFT code", "known_error": "In our tests on 61 crystals, our DFT code and VASP agreed within 0.05 eV on a centre and 1 point on a share nine times in ten, but another choice of orbitals often changes a share by 10 to 60% of itself, and typically moves a centre by 0.1 eV, or by 0.3 for an early metal's d and 0.7 for a metal's p."}, "notes": ["Our DFT code projects the states on free atoms' orbitals, made orthogonal by Löwdin's method, and our own script averages over energy, so counts and shares are approximate.", "A shell's centre is the mean energy of the middle 80% of its filled states, over all its element's atoms, and its marks are the means around their 10% and 90% points. Its count includes its share of the bonds, so a formally empty shell has one too.", "Energies are from the valence-band top, and states are counted down to −17 eV. A shell may have gaps between its marks, so its centre is a mean and needn't be a level. Weight in a distant band can pull a mark far out, and the centre too.", "The shares of the highest filled and the lowest empty state are means over any states that are degenerate with them. Those within 0.3 eV can differ, since a flatter band nearby can outweigh that state.", "The rest of the states lies in shells that aren't named, such as most elements' outer s, or in no orbital, as between the atoms. Most metals' empty p shells aren't projected on, so their neighbours' counts and shares take in part of that weight.", "The remaining notes are on the crystal's structure and ground state.", "The gap in r²SCAN is typically 20 to 30% too narrow, by our tests."], "structure": {"cell": {"a": 6.742, "b": 7.89, "c": 9.062, "beta": 91.44}, "sites": [["Na", "4f", 0.1949, 0.0155, 0.3011], ["P", "2e", 0.7155, 0.25, 0.3754], ["P", "2e", 0.8344, 0.25, 0.0688], ["S", "2e", 0.1277, 0.25, 0.0571], ["S", "2e", 0.4578, 0.25, 0.4754], ["S", "2e", 0.6695, 0.25, 0.8871], ["S", "2e", 0.9554, 0.25, 0.5095], ["S", "4f", 0.2639, 0.5529, 0.7836]], "relaxed_in": "r²SCAN", "starting_structure": "a calculated one from the Materials Project"}, "values": {"filled_shells": {"P 3p": {"electrons_per_atom": 2.8, "centre_eV": null, "lower_mark_eV": null, "upper_mark_eV": -3.5}, "S 3p": {"electrons_per_atom": 4.6, "centre_eV": -2.14, "lower_mark_eV": -6.0, "upper_mark_eV": -0.3}}, "shares_within_0.3_eV_of_the_valence_band_top_percent": {"S 3p": 98, "the rest": 2}, "shares_within_0.3_eV_of_the_conduction_band_bottom_percent": {"S 3p": 54, "P 3p": 17, "the rest": 29}, "shares_of_the_highest_filled_state_percent": {"S 3p": 98, "the rest": 2}, "shares_of_the_lowest_empty_state_percent": {"S 3p": 54, "P 3p": 18, "the rest": 28}}, "ground_state": {"method": "r²SCAN", "program": "our DFT code", "energy_above_hull_meV_per_atom": 0, "magnetic_order": "none"}, "notes_on_the_results": {"notes": ["Part of P 3p lies far down, among the s bands, which pull its lower mark down to −13.1 eV, and can pull its centre too, which comes out at −7.29 eV, so neither is given as a value."]}, "run_times": {"this_property": ["Our DFT code, r²SCAN single point with density of states (20 atoms, 48 k-points, 378-point k-mesh for the density of states): 26 s on 16 vCPUs (AMD EPYC)."]}}